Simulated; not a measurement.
{"material": "amorphous Ge₂₂Se₇₈", "nominal_atomic_percent": {"Ge": 22.0, "Se": 78.0}, "how_its_cells_were_made": "A learned potential (a NEP) cooled 6 melts of about 100 atoms (starting temperature 1200 K) at 0.7 K/ps, under 0.3 GPa, and another, PET-MAD, annealed them. VASP, in r²SCAN+rVV10 without spin, then relaxed each glass's atoms and volume at 0 K. The melts were cooled under a load, which was chosen to bring six trial glasses near their measured densities. So fast a quench leaves more disorder than a real glass has, and the composition may really crystallise or unmix.", "cell": "Number 2 of 5. One cell's values scatter about the glass's.", "atoms_in_the_cell": {"Ge": 22, "Se": 78}, "structure": {"method": "A learned potential's quench, last relaxed in r²SCAN+rVV10 by our DFT code.", "cubic_cell_side_angstrom": 14.595, "positions_angstrom": {"Ge": [[0.6, 1.5, 13.78], [6.89, 1.14, 8.05], [2.32, 6.62, 8.63], [9.07, 10.0, 13.42], [9.66, 7.22, 10.63], [10.68, 7.64, 6.25], [0.15, 12.38, 7.39], [12.83, 14.26, 9.21], [6.66, 11.41, 1.02], [13.37, 2.36, 11.03], [14.31, 8.21, 14.12], [1.43, 2.15, 2.51], [6.07, 12.52, 8.34], [2.35, 6.04, 5.2], [7.39, 8.55, 5.47], [6.43, 3.33, 10.11], [7.52, 2.97, 13.39], [13.81, 9.99, 1.92], [1.0, 6.91, 11.83], [0.62, 11.71, 4.53], [0.03, 13.43, 1.51], [5.32, 9.21, 2.77]], "Se": [[12.19, 0.35, 11.37], [10.81, 5.54, 9.35], [8.87, 0.16, 9.02], [9.01, 1.34, 14.25], [4.93, 4.4, 11.66], [11.96, 3.26, 4.31], [9.93, 14.29, 5.9], [13.66, 13.25, 5.45], [0.58, 14.0, 9.05], [10.24, 3.52, 5.79], [3.76, 12.61, 9.02], [8.63, 1.65, 1.98], [3.89, 13.35, 11.21], [10.28, 9.49, 10.14], [12.42, 8.36, 0.92], [5.03, 1.81, 3.01], [3.02, 1.61, 4.2], [0.47, 13.71, 13.81], [12.61, 3.93, 12.6], [11.08, 10.31, 12.18], [11.6, 12.31, 8.6], [5.47, 9.44, 0.41], [0.69, 5.51, 9.97], [1.12, 9.85, 0.52], [6.49, 7.99, 11.97], [10.29, 13.51, 3.63], [9.03, 11.42, 0.71], [3.19, 9.11, 3.75], [4.46, 5.31, 6.05], [11.18, 4.26, 2.25], [2.44, 6.99, 3.02], [8.79, 1.66, 5.4], [1.1, 2.04, 11.55], [13.95, 8.59, 11.81], [9.88, 5.99, 3.02], [8.51, 3.26, 11.26], [5.46, 9.2, 6.71], [2.52, 2.18, 0.42], [5.4, 5.02, 1.02], [6.85, 10.3, 8.27], [13.37, 10.76, 8.47], [0.47, 4.32, 2.85], [13.98, 0.89, 2.52], [7.55, 4.96, 0.14], [7.11, 10.24, 12.04], [10.25, 6.58, 12.84], [3.7, 13.09, 14.33], [9.05, 7.88, 14.42], [7.21, 3.5, 7.81], [1.52, 7.7, 6.71], [13.42, 3.03, 8.74], [0.75, 6.06, 14.03], [5.63, 4.1, 3.16], [7.61, 13.1, 10.11], [5.25, 1.3, 9.73], [3.28, 8.49, 9.73], [12.19, 6.78, 7.92], [6.11, 11.38, 3.36], [2.09, 11.46, 6.39], [5.21, 2.47, 12.98], [8.86, 10.35, 4.94], [10.57, 9.99, 6.52], [8.5, 6.8, 6.63], [0.59, 4.44, 5.18], [6.72, 7.44, 3.48], [1.87, 12.46, 2.65], [11.45, 7.46, 3.99], [12.06, 1.37, 7.73], [12.69, 12.08, 1.7], [3.43, 11.5, 12.66], [3.51, 4.65, 8.09], [7.35, 7.15, 9.95], [6.05, 13.37, 14.45], [8.19, 14.09, 2.78], [3.25, 7.65, 11.92], [14.24, 9.56, 4.19], [6.17, 14.06, 6.5], [13.1, 2.48, 14.44]]}}, "density": {"method": "The volume that VASP's r²SCAN+rVV10 gave after the learned potential's quench.", "known_error": "It was about 4% under the measured density in 32 chalcogenide glasses and films.", "g_per_cm3": 4.14}, "thermal_conductivity": {"method": "Calculated by the harmonic theory of Allen and Feldman, in r²SCAN+rVV10 without spin, by our plane-wave PAW DFT code. That relaxed the cell's atoms again at its volume, to 0.003 eV/Å, and found its force constants by perturbation theory, at 300 eV and Γ. They were interpolated to 4×4×4 wavevectors, with the long-ranged forces of the Born charges. A mode's diffusivity sums its couplings to the others by the heat flux, and we gave that sum's delta function a Gaussian's standard deviation of 0.38 meV, which is four spacings of the lower half of the modes. The modes have Bose–Einstein statistics, and the structure is frozen at every temperature. Anharmonicity, the long free paths of sound waves, any electrons' heat and a film's interfaces are left out.", "known_error": "It usually reads low, and it failed its check on changes. For about 35 chalcogenide glasses and films at room temperature, it gave a median of about 0.75 of the measured value, and 0.6 to 1.15 for eight in ten. Most bulk selenides read about 0.7, as did Ge₂Sb₂Te₅, the best-measured film, while one laboratory's films and two Te-rich glasses mostly read high. It followed the changes among bulk Ge–Ga–Se glasses, but among like tellurides it did worse than assuming none. Other temperatures are unchecked, and many such glasses soften or crystallise below 600 K.", "at_300_k_w_per_m_k": 0.122, "along_x_y_and_z_at_300_k_w_per_m_k": [0.0838, 0.109, 0.172], "by_temperature_w_per_m_k": {"100 K": 0.109, "150 K": 0.116, "200 K": 0.119, "250 K": 0.121, "300 K": 0.122, "400 K": 0.123, "500 K": 0.123, "600 K": 0.124}}, "dielectric_response": {"method": "Perturbation theory in r²SCAN+rVV10 by our DFT code, on one shifted k-point, with the ions' part from the harmonic modes at Γ. One soft mode can dominate that part in a cell.", "known_error": "These weren't checked against measurements, and defect levels in a quenched cell's gap can inflate them. In 99 chalcogenide cells the electronic constant was a median 6% above that of a method in VASP, and the static one 9%.", "electronic_dielectric_constant": 6.09, "static_dielectric_constant": 7.54, "mean_born_charges_e": {"Ge": 2.26, "Se": -0.64}}, "notes_on_the_results": {"remarks": ["One melt gave no relaxation. The relaxation stalled."]}, "run_times": ["r²SCAN+rVV10 relaxation, perturbation theory with a field and Allen–Feldman sums in our DFT code (100 atoms): 1,178 s on 16 vCPUs (AMD EPYC)."]}